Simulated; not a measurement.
{"material": "amorphous Ni₆₅Mg₂₂Mo₇Ta₆", "family": "amorphous metals", "design": {"base": "Ni", "second": "Ta", "second_percent": 6, "third": "Mo", "third_percent": 7, "fourth": "Mg", "fourth_percent": 22}, "nominal_atomic_percent": {"Mg": 22.0, "Mo": 7.0, "Ni": 65.0, "Ta": 6.0}, "method": "The learned potential PET-MAD-S 1.6 cooled 6 melts of about 100 atoms (starting temperature 1700 to 1900 K) at 19 to 60 K/ps, with its pressure corrected to DFT's, to 45% of their starting temperature, and then to 300 K in a few ps. r²SCAN then relaxed each glass's atoms and volume at 0 K. So fast a quench leaves more disorder than a real glass has, and the composition may really crystallise or unmix. VASP then calculated the cells in r²SCAN at one k-point, without spin. A cell counts as relaxed if no force is over 0.15 eV/Å. For the moduli, our DFT code relaxed the atoms of each cell further, to a tolerance of 0.01 eV/Å, in r²SCAN at one k-point, at VASP's volume and with spin treated as in VASP. In the cells that gave moduli, no atom moved by more than 0.04 Å. Our DFT code then relaxed the atoms again under each of six strains, at ±1%. A cell gives no moduli if an atom then moves by over 0.15 Å. The cells that stay elastic may be stiffer than the others. A standard error from two or three cells can be far too small. One k-point is coarse for a metal, so a finer mesh could move the moduli either way. The moduli are Voigt's averages, an upper bound. Neighbours are counted within the mean of their solid-angle shells, and their means are over the atoms. The mean bond length averages each kind of bond's median. In the list of neighbours alone, the pairs of Mg and Ta with any metal are instead counted up to the first minimum in each pair's radial distribution function, pooled over our metallic glasses: 4.00 Å for Mg–Mg, 3.70 Å for Mg–Mo, 3.50 Å for Mg–Ni, 3.94 Å for Mg–Ta, 3.88 Å for Mo–Ta, 3.54 Å for Ni–Ta and 3.94 Å for Ta–Ta. Those minima are broad, and cutoffs that were 0.1 Å shorter would lower the count around Mg by 3% and Ta by 1%. The longest of those pairs needn't touch. The solid-angle shells leave out a large atom's furthest neighbours, so the mean coordination number is under this list's average of 13.0, and the mean bond length is shorter than it would be over this list's pairs. Counts up to those minima weren't in the check against measurements. The formation energy is from the elements' crystals and molecules, whose runs had their own cutoff and k-meshes, with no correction.", "check_against_measurements": {"summary": "Against measurements on amorphous metals, this method's mean error, and its root-mean-square error in a change, were: density 3% high and 9% (31 cases); Young's modulus 9% low and 17% (58 cases, and 2 with no value). Over amorphous materials of all sorts, they were 1% high and 2% for 50 bond lengths, and 1% high and 13% for 53 coordination numbers. No formation energy or thermal conductivity was compared. Magnetisations were compared almost only for alloys rich in Fe, Co and Ni. The spins start parallel, so a dilute alloy can keep a moment here and really be no ferromagnet, as Co₄₅Y₅₅ did, with 0.12 T. Moduli for which DFT relaxed the atoms under strain, as here, weren't compared with measurements. In those that were, a learned potential proposed how the atoms shift, which relaxes them less fully, and so gives stiffer values. So this record's method is probably further below measured moduli, on average, than that comparison shows.", "properties": {"density": {"bar": "missed, with an error in a change of 9%, against a bar of 5.5% and 80% for predicting no change", "least_change_taken_as_resolved": "10%"}, "Young's modulus": {"bar": "unchecked", "least_change_taken_as_resolved": "22%"}}}, "density_g_per_cm3": {"mean": 7.821, "standard_error": 0.007, "cells": 6}, "youngs_modulus_gpa": {"mean": 103.713, "standard_error": 4.026, "cells": 3}, "mean_coordination": {"mean": 12.187, "standard_error": 0.037, "cells": 6}, "mean_bond_length_angstrom": {"mean": 2.627, "standard_error": 0.002, "cells": 6}, "formation_energy_ev_per_atom": {"mean": -0.008, "standard_error": 0.003, "cells": 6}, "reuss_lower_bound_on_youngs_modulus_gpa": 98.309, "neighbours": {"Mg": {"Mg": {"number": 4.167, "median_distance_angstrom": 3.04}, "Mo": {"number": 0.667, "median_distance_angstrom": 3.061}, "Ni": {"number": 9.72, "median_distance_angstrom": 2.688}, "Ta": {"number": 0.689, "median_distance_angstrom": 3.176}}, "Mo": {"Mg": {"number": 2.095, "median_distance_angstrom": 3.061}, "Mo": {"number": 1.571, "median_distance_angstrom": 2.645}, "Ni": {"number": 9.143, "median_distance_angstrom": 2.57}, "Ta": {"number": 0.786, "median_distance_angstrom": 3.095}}, "Ni": {"Mg": {"number": 3.29, "median_distance_angstrom": 2.688}, "Mo": {"number": 0.985, "median_distance_angstrom": 2.57}, "Ni": {"number": 6.595, "median_distance_angstrom": 2.499}, "Ta": {"number": 1.008, "median_distance_angstrom": 2.607}}, "Ta": {"Mg": {"number": 2.528, "median_distance_angstrom": 3.176}, "Mo": {"number": 0.917, "median_distance_angstrom": 3.095}, "Ni": {"number": 10.917, "median_distance_angstrom": 2.607}, "Ta": {"number": 1.167, "median_distance_angstrom": 3.207}}}, "notes_on_the_results": {"remarks": ["1 of the 6 melts showed Bragg peaks at first, and ended amorphous only when cooled again, faster.", "Cell 2 gave no elastic constants. An atom moved by over 0.15 Å under a strain of 1%, which doesn't count as elastic.", "Cell 4 gave no elastic constants. An atom moved by over 0.15 Å under a strain of 1%, which doesn't count as elastic.", "Cell 6 gave no elastic constants. An atom moved by over 0.15 Å under a strain of 1%, which doesn't count as elastic."]}, "run_times": ["tight r²SCAN relaxation in our DFT code, 6 runs (100 atoms): 36 to 154 s each on 16 vCPUs (AMD EPYC, Intel Xeon).", "r²SCAN relaxations in our DFT code at a strain of each sign, 27 runs (100 atoms): 54 to 198 s each on 16 vCPUs (AMD EPYC, Intel Xeon)."]}